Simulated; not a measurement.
{"title": "Dissociative adsorption, on Ir(111), with a quarter layer of O in fcc hollows (2×2): Pt(MeCp)Me₃ dissociates at its bond to Me", "sort": "dissociative adsorption", "process": "Steps of this sort occur in chemical vapour and atomic layer deposition. These molecules and this surface are one of many combinations that were calculated for comparison, and need not be a working process.", "equation": "Pt(MeCp)Me₃ → Pt(MeCp)Me₂* + Me*", "notation": "A star marks what is bound to the surface. MeCp is methylcyclopentadienyl and Me is methyl.", "surface": "Ir(111), with a quarter layer of O in fcc hollows (2×2)", "molecules": ["Pt(MeCp)Me₃, trimethyl(methylcyclopentadienyl)platinum"], "series": [{"series": "on several surfaces: Pt(MeCp)Me₃ dissociates at its bond to Me", "what_changes": "the surface", "here": "Ir(111), with a quarter layer of O in fcc hollows (2×2)"}], "method": {"slab": "The slab was cut from the bulk crystal, with 4 atomic layers. The lowest 2 are held at the bulk's places. The cell has r²SCAN+rVV10's own lattice constants. For this record DFT relaxed all but the 32 held atoms of the slab's 68 (Ir₆₄O₄), in a periodic cell of 10.84 by 10.84 Å at 120° (1.02 nm²) that is 27.5 Å high.", "dft": "Plane-wave PAW DFT in our DFT code, with a cutoff of 570 eV (around which the plane waves fade out), a 3×3 mesh of k-points shifted from Γ by 0.5 and 0.5 of a step, Gaussian smearing of 0.2 eV and a dipole correction. Each gas is one molecule in a box, at the same cutoff. Structures were converged on r²SCAN+rVV10's own forces, to 0.03 eV/Å unless a doubt says otherwise, by our optimiser, in which a learned potential only chooses the next point. Each energy is then a single point with a search for lower electronic states, magnetic ones included. The values in rev-vdW-DF2 and RPBE are such single points on r²SCAN+rVV10's structures, and not those methods' own minima or saddles. RPBE has no dispersion term, so can put a state that dispersion binds, as it does a large adsorbed molecule, far too high.", "search": "Paths were searched with the potential PET-MAD (PET-MAD-S 1.6, learned from r²SCAN without spin), with D3(BJ) added. From 18 choices of reacting atoms it relaxed 311 poses with the bonds half made, tried to climb from 48 of them to saddles, and drove the bonds from 30 other starts, and found 28 paths, repeats included. The choices were of these sorts: with the molecule's Pt brought to an O atom bonded to three Ir, and its C to an Ir atom bonded to nine Ir; with the molecule's Pt brought to an O atom bonded to three Ir, and its C to an Ir atom bonded to nine Ir and one O; over one Ir atom; with the molecule's Pt brought to an Ir atom bonded to nine Ir and one O, and its C to an Ir atom bonded to nine Ir; with the molecule's Pt brought to an Ir atom bonded to nine Ir, and its C to an Ir atom bonded to nine Ir and one O; with the molecule's Pt brought to an Ir atom bonded to nine Ir and one O, and its C to an Ir atom bonded to nine Ir and one O; with only the ligand brought to an Ir atom bonded to nine Ir. A second learned potential made 184 further searches for saddles and relaxed 200 poses of the adsorbed gas. 10 of the lowest paths were then tried in DFT. A path, or another reaction altogether, may exist.", "warnings": "The optimiser's points go through the program's interface for dynamics, which can warn of a trajectory's energy whenever the search jumps to an unrelated structure. A real change of electronic state at a given structure shows against its single point, and is then listed as a doubt."}, "known_errors": ["This sort of step missed our check against measurements. Against 10 barriers from the gas to the dissociation of H₂, CH₄ and NH₃ on elemental metals, derived from experiments, r²SCAN+rVV10 was off by 0.34 eV on average (55% of their mean size), and too low in 9. Of 24 differences over 0.3 eV between those cases, r²SCAN+rVV10 had the right sign in 24, and was off by 0.26 eV (35%) on average. Most of the references are for a rigid face, where ours relaxes. That of H₂ on Ru is on the way in from the gas, where ours is a later saddle. No precursor was checked.", "In 97 random steps of this kind, searched with one potential, a second search with twice the tries found a path more than 0.1 eV lower, or one with no barrier, in 16, where barriers averaged 0.9 eV. Three slower ones hadn't ended, and neither search can find a mechanism that wasn't among its routes.", "On our structures, mostly of non-metals, VASP's single points repeated 133 of r²SCAN+rVV10's barriers to 0.008 eV on average (1% of their mean size), and 159 reaction energies to 0.012 eV (1%). A finer k-mesh moved such values by under 0.01 eV on average (under 1%), and by 0.17 eV at most.", "This covered face wasn't tested.", "Energies are electronic ones, extrapolated to no smearing, with no zero-point, thermal or entropy terms and no spin–orbit coupling. They hold for this slab and coverage, and the slab's size wasn't varied for this case."], "reacting_bonds": {"where_the_product's_search_began": "over one Ir atom", "bonds_to_break": ["Pt69–C87"], "pairs_that_the_search_drew_together": ["Pt69–Ir52", "C87–Ir52"]}, "outcome": "No path for this step was found, so the barrier is unknown. One search ended thus: “The search hadn't ended after 540 DFT calculations.” The product is the lowest that a separate search with the potential found, relaxed by DFT.", "values": [{"quantity": "barrier", "definition": "No path was found.", "eV": null}, {"quantity": "adsorption energy", "definition": "The energy of the adsorbed complex less that of the reactants apart. It's negative where the gas binds, before it reacts. Places near the reacting sites were searched, and DFT also began from the lowest pose of a separate search over the whole face.", "eV": {"r²SCAN+rVV10": -1.45, "rev-vdW-DF2": -1.2, "RPBE": 0.26}, "agreement": "The slab's 2 methods with dispersion agree on the sign, and span 0.25 eV, or 17% of r²SCAN+rVV10's value. RPBE, without dispersion, has the opposite sign to r²SCAN+rVV10."}, {"quantity": "reaction energy"}], "states": {"about": "All of these are r²SCAN+rVV10's, unless a key names another method. An atom's number is its place in the cell, and a bonded neighbour is any atom within about 1.3 times the sum of the covalent radii, which at a saddle can be a mere contact. Energies count from the surface before the step, with any arriving gas far away. Stiff vibrations are the harmonic ones above 1300 cm⁻¹, of the atoms around the reacting bonds alone. Where a molecule has no bound empty level, its LUMO is a state of its box. A d band's centre is taken from 10 eV below the Fermi level to 5 eV above. The dipole is the whole cell's, and is positive where its positive end is on top.", "in_order": [{"state": "the surface before the step", "is": "a minimum", "bonded_neighbours_Å": {"Ir52": "O65 2.02, 9 Ir at 2.58 to 2.84"}, "bader_charges_e": {"Ir52": 0.23}, "work_function_eV": 5.76, "d_band_centres_from_the_fermi_level_eV": {"Ir52": -2.59}, "dipole_e_Å": -0.08}, {"state": "the arriving gas", "is": "a molecule of PtC₉H₁₆", "lengths_Å": {"Pt69–C87": 2.06}, "stiff_vibrations_per_cm": [1458, 1469, 3021, 3104, 3115], "bonded_neighbours_Å": {"Pt69": "8 C at 2.06 to 2.35", "C87": "H90 1.09, H88 1.09, H89 1.09, Pt69 2.06"}, "bader_charges_e": {"Pt69": 0.55, "C87": -0.07}, "homo_lumo_gap_eV": {"r²SCAN+rVV10": 4.37}}, {"state": "the adsorbed complex", "is": "a minimum off the path, the lowest that was found with the gas whole, which may lie at another site", "energy_eV": -1.45, "lengths_Å": {"Pt69–C87": 2.05, "C75–Ir54": 2.26, "H82–Ir54": 2.54}, "stiff_vibrations_per_cm": [1447, 1463, 3018, 3100, 3119], "bonded_neighbours_Å": {"Ir54": "C75 2.26, 9 Ir at 2.72 to 2.77", "Pt69": "8 C at 2.05 to 2.42", "C75": "H82 1.10, C74 1.47, C70 1.48, Ir54 2.26, Pt69 2.42", "H82": "C75 1.10", "C87": "H90 1.09, H88 1.09, H89 1.09, Pt69 2.05"}, "bader_charges_e": {"Ir54": 0.04, "Pt69": 0.56, "C75": -0.17, "H82": 0.08, "C87": -0.09, "sum over the atoms from the gas": 0.35}, "work_function_eV": 4.14, "dipole_e_Å": 0.83, "other_bonds_since_the_reactants": "Ir54–C75 formed"}, {"state": "the surface after the step", "is": "a minimum", "energy_eV": -2.51, "lengths_Å": {"Pt69–C87": 4.79, "Pt69–Ir52": 4.72, "C87–Ir52": 2.12}, "stiff_vibrations_per_cm": [1430, 1436, 3023, 3116, 3131], "bonded_neighbours_Å": {"Ir52": "O65 2.02, C87 2.12, 9 Ir at 2.57 to 2.94", "Pt69": "C91 2.07, C83 2.09, C75 2.22, C70 2.27, Ir61 2.64, Ir50 2.68, Ir49 2.70", "C87": "H89 1.09, H88 1.09, H90 1.09, Ir52 2.12"}, "bader_charges_e": {"Ir52": 0.36, "Pt69": 0.33, "C87": -0.12, "sum over the atoms from the gas": 0.16}, "work_function_eV": 4.49, "dipole_e_Å": 0.64, "other_bonds_since_the_reactants": "Ir49–Pt69, Ir50–Pt69, Ir54–C74 and Ir61–Pt69 formed, and Pt69–C71, Pt69–C73 and Pt69–C74 parted"}]}, "structures": {"about": "Positions in Å of the reacting groups and the atoms that hold them, with the vacuum along +z. The slab is periodic in its plane, so two bonded atoms may be printed a cell apart. The minima and saddles are r²SCAN+rVV10's.", "the surface before the step": "Ir49 -0.06 6.30 12.64; Ir50 -1.35 8.53 12.64; Ir52 1.36 3.84 12.64; Ir54 1.36 8.61 12.56; Ir61 -2.64 6.30 12.64", "the surface after the step": "Ir49 -0.03 6.28 12.62; Ir50 -1.35 8.56 12.66; Ir52 1.36 3.74 12.83; Ir54 1.37 8.60 12.72; Ir61 -2.64 6.28 12.72; Pt69 -1.31 7.05 14.87; C70 0.13 7.56 16.55; C71 1.44 6.93 16.47; C72 1.86 5.78 17.31; C73 2.18 7.60 15.54; C74 1.40 8.67 14.90; C75 0.08 8.61 15.61; H76 -0.50 7.49 17.43; H77 1.24 4.91 17.13; H78 1.77 6.02 18.38; H79 2.90 5.51 17.11; H80 3.21 7.39 15.31; H81 1.85 9.67 15.02; H82 -0.55 9.49 15.70; C83 -1.77 5.30 15.94; H84 -1.28 4.48 15.41; H85 -2.85 5.17 15.91; H86 -1.41 5.36 16.97; C87 1.48 3.16 14.87; H88 1.49 2.09 15.03; H89 0.61 3.60 15.35; H90 2.40 3.60 15.26; C91 -2.85 7.91 15.97; H92 -2.72 7.73 17.04; H93 -2.84 8.97 15.75; H94 -3.78 7.45 15.63"}, "run_times": ["search for the step's paths with the learned potential PET-MAD and D3(BJ), 2 runs (94 atoms): 3,894 to 6,605 s each on 16 vCPUs (AMD EPYC).", "first guesses at the step's saddles with the learned potential PET-MAD and D3(BJ), 2 runs (94 atoms): 506 to 542 s each on 16 vCPUs (AMD EPYC).", "searches for saddles and their ends with a learned potential, and not DFT, 6 runs (94 atoms): 25 to 479 s each on one shared H100.", "turning groups about their bonds, with no energies, 2 runs: 3 to 4 s each on 4 vCPUs (AMD EPYC).", "relaxations with a learned potential, and not DFT, 3 runs (94 atoms): 36 to 74 s each on one shared H100.", "checks of the proposed structures with the learned potential PET-MAD and D3(BJ), 3 runs (94 atoms): 21 to 253 s each on 8 vCPUs (AMD EPYC).", "r²SCAN+rVV10 relaxation in our DFT code, with the learned potential PET-MAD choosing the steps, 14 runs (68 to 94 atoms): 105 to 1,182 s each on 16 vCPUs (AMD EPYC, AMD EPYC 9755, Intel Xeon).", "r²SCAN+rVV10 single point in our DFT code, with a search for lower electronic states, 14 runs (68 to 94 atoms): 637 to 3,263 s each on 16 vCPUs (AMD EPYC, Intel Xeon, Intel Xeon 6975P-C).", "r²SCAN+rVV10 relaxation of a molecule in our DFT code, with the learned potential PET-MAD choosing the steps (26 atoms): 58 s on 8 vCPUs (AMD EPYC).", "r²SCAN+rVV10 single point of a molecule in our DFT code, with a search for lower electronic states (26 atoms): 50 s on 8 vCPUs (AMD EPYC).", "r²SCAN+rVV10 search for saddles and their ends in our DFT code, with the learned potential PET-MAD choosing the steps, 2 runs (94 atoms): 33,711 to 54,025 s each on 16 vCPUs (AMD EPYC, Intel Xeon).", "search for the lowest product with the learned potential PET-MAD and D3(BJ) (94 atoms): 844 s on 16 vCPUs (AMD EPYC).", "rev-vdW-DF2 single point of a molecule in our DFT code, with a search for lower electronic states (26 atoms): 46 s on 8 vCPUs (AMD EPYC).", "RPBE single point of a molecule in our DFT code, with a search for lower electronic states (26 atoms): 22 s on 8 vCPUs (AMD EPYC).", "rev-vdW-DF2 single point in our DFT code, with a search for lower electronic states, 3 runs (68 to 94 atoms): 327 to 1,065 s each on 16 vCPUs (AMD EPYC, AMD EPYC 9755).", "RPBE single point in our DFT code, with a search for lower electronic states, 3 runs (68 to 94 atoms): 289 to 841 s each on 16 vCPUs (AMD EPYC, AMD EPYC 9755, Intel Xeon 6975P-C).", "r²SCAN+rVV10 force constants by finite differences in our DFT code, 3 runs (68 to 94 atoms): 275 to 2,946 s each on 16 vCPUs (AMD EPYC, AMD EPYC 9755, Intel Xeon 6975P-C).", "r²SCAN+rVV10 force constants by finite differences in our DFT code (26 atoms): 232 s on 8 vCPUs (AMD EPYC)."]}